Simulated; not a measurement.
{"formula": "ZnTe", "space_group": "F-43m", "property": "a dopant's or impurity's charge states, levels and formation energy", "of": {"defect": "Ru on Zn's site"}, "series": ["Guests on Zn's site in ZnTe (F-43m)", "Ru on Zn's site in different crystals"], "results": {"r²SCAN+rVV10": {"method": {"name": "r²SCAN+rVV10 supercell at one k-point, searched from several starting structures in PBEsol, corrected for its size, and set against HSE06's band edges, with the energies of the states that are stable or nearly so from a larger supercell of 128 atoms", "program": "VASP 6.6.1 for the supercells and the alignment of the band edges, and our DFT code for the host's permittivities, gap in HSE06 and competing phases, with our own scripts for the search, the relaxations and the size correction", "known_error": "As it's run here, against 33 measured levels of 4d and 5d metals on a site (21 in Si or Ge), this method was 0.18 eV off on average, or 14% of the gap (35% at worst), and mostly too high, where guessing mid-gap is 26% off. Any that it didn't find in the gap (5) count as at its edge. That passed our mark. The tests of the method as it's run here weren't blind: the calculation, and our rules for which values count, were refined after results on those cases had been seen, though nothing was fitted to them. Formation energies were checked only for 8 interstitial 3d metals in Si, and were 0.43 eV (16%) from measured ones on average, and mostly too low.", "formation_energies": "They are VASP's, all lowered by 0.01 eV, which is our DFT code's difference from it on single points at a charge of −1, each with its own elements. That is because VASP's PAW files here are lighter."}, "values": {"host_band_gap_in_HSE06_eV": 2.32, "stable_charges": [2, 1, 0, -1], "transition_levels": [{"charges": "+2/+1", "above_valence_band_eV": 0.19, "below_conduction_band_eV": 2.14}, {"charges": "+1/0", "above_valence_band_eV": 0.68, "below_conduction_band_eV": 1.64}, {"charges": "0/-1", "above_valence_band_eV": 1.15, "below_conduction_band_eV": 1.18}], "formation_energy_with_fermi_level_at_valence_band_top_eV": {"+2": 1.61, "+1": 1.8, "0": 2.48, "-1": 3.62, "-2": 6.15}, "formation_energy_with_fermi_level_in_mid_gap_eV": 2.46, "growth_for_these_energies": {"favours_the_defect": "most", "chemical_potentials_from_elements_at_0_K_eV": {"Ru": 0.0, "Zn": -0.45}, "in_equilibrium_with": ["elemental Ru", "solid RuTe₂ from the Materials Project"]}, "unpaired_electrons": {"+2": 0, "+1": 1, "0": 2, "-1": 3}, "capture_of_a_carrier": {"charge_before": 0, "captures": "electron", "zero_phonon_line_eV": 1.18, "relaxation_energy_eV": 0.17, "mean_phonon_energy_meV": 19, "huang_rhys_factor": 8.9, "classical_barrier_to_nonradiative_capture_eV": 1.5, "emission_peak_if_radiative_eV": 1.01, "emission_width_at_300_K_eV": 0.23}}, "bader_charges": {"method": "Bader's partition of r²SCAN+rVV10's density in our DFT code, on VASP's structures and spins, in units of e. They are usually much smaller than formal charges.", "by_the_cell's_charge": {"+2": {"guest": 0.14, "atom_that_it_replaces": 0.6, "nearest_neighbours": [{"element": "Te", "count": 4, "mean_charge": -0.32, "in_the_perfect_crystal": -0.6}]}, "+1": {"guest": 0.15, "atom_that_it_replaces": 0.6, "nearest_neighbours": [{"element": "Te", "count": 4, "mean_charge": -0.4, "in_the_perfect_crystal": -0.6}]}, "0": {"guest": 0.14, "atom_that_it_replaces": 0.6, "nearest_neighbours": [{"element": "Te", "count": 4, "mean_charge": -0.47, "in_the_perfect_crystal": -0.6}]}, "−1": {"guest": 0.08, "atom_that_it_replaces": 0.6, "nearest_neighbours": [{"element": "Te", "count": 4, "mean_charge": -0.53, "in_the_perfect_crystal": -0.6}]}}}, "second_code": {"method": "Our DFT code repeated the stable states in r²SCAN+rVV10 as single points on VASP's structures and spins, with its own PAW files and its own energies of the elements. It then searched each for a lower electronic state, with the spin free and the atoms held. The structures, the band edges, any change in a larger supercell and any hydrogen-like estimate are taken from the first calculation, so those aren't checked.", "levels_above_valence_band": {"(+2/+1)": {"VASP_eV": 0.19, "dft_eV": 0.17, "difference_as_percent_of_the_gap": -0.5}, "(+1/0)": {"VASP_eV": 0.68, "dft_eV": 0.68, "difference_as_percent_of_the_gap": -0.1}, "(0/−1)": {"VASP_eV": 1.15, "dft_eV": 1.13, "difference_as_percent_of_the_gap": -0.6}}, "formation_energy_from_the_elements_in_mid_gap": {"VASP_eV": 2.92, "dft_eV": 2.91, "difference_as_percent": -0.2}, "search_by_charge": {"+2": "It found no state more than 0.05 eV lower.", "+1": "It found no state more than 0.05 eV lower.", "0": "It found no state more than 0.05 eV lower.", "−1": "It found no state more than 0.05 eV lower."}}, "g0w0": {"method": "Our DFT code ran G₀W₀ from r²SCAN, without spin–orbit coupling, on the host's own cell, with a k-mesh of 4×4×4, and on the defect's closed shells, with the supercell's 54 sites and one k-point. A closed shell's quasiparticle gives the level with the atoms held, and our own code corrects that for the cell's size, taking its charge as a point. VASP's energy of the relaxation that follows is added where an electron leaves, and subtracted where one arrives. A level that takes several electrons at once is the mean of its steps. These levels weren't converged in the cell's size or checked against measurements, and a d or f level can depend strongly on the functional from which G₀W₀ starts.", "host's_gap_eV": 2.53, "levels": {"(+2/+1)": {"r²SCAN+rVV10's_level_as_percent_of_HSE06's_gap": 8, "G₀W₀'s_level_above_its_valence_band_eV": 0.38, "as_percent_of_its_gap": 15, "steps": [{"from_charge": 2, "to_charge": 1, "G₀W₀'s_level_with_the_atoms_held_eV": 0.49, "r²SCAN+rVV10's_relaxation_energy_eV": 0.22, "change_in_a_larger_supercell_eV": 0.11}]}}}}, "HSE06": {"method": {"name": "HSE06 supercell at one k-point, with the atoms relaxed from where r²SCAN+rVV10 left them after a search in PBEsol, and corrected for its size, with r²SCAN+rVV10's changes of energy in a larger supercell of 128 atoms", "program": "Our DFT code, after the semilocal runs in VASP 6.6.1, with our own scripts for the search, the relaxations and the size correction", "known_error": "As it's run here, against 33 measured levels of 4d and 5d metals on a site (21 in Si or Ge), this method was 0.12 eV off on average, or 10% of the gap (32% at worst), and mostly too high, where guessing mid-gap is 26% off. Any that it didn't find in the gap (6) count as at its edge. That passed our mark. The tests of the method as it's run here weren't blind: the calculation, and our rules for which values count, were refined after results on those cases had been seen, though nothing was fitted to them."}, "values": {"host_band_gap_eV": 2.32, "stable_charges": [1, 0, -1], "transition_levels": [{"charges": "+1/0", "above_valence_band_eV": 0.5, "below_conduction_band_eV": 1.82}, {"charges": "0/-1", "above_valence_band_eV": 1.02, "below_conduction_band_eV": 1.3}], "capture_of_a_carrier": {"charge_before": 0, "captures": "electron", "zero_phonon_line_eV": 1.3, "relaxation_energy_eV": 0.2, "mean_phonon_energy_meV": 21, "huang_rhys_factor": 9.6, "classical_barrier_to_nonradiative_capture_eV": 1.52, "emission_peak_if_radiative_eV": 1.1, "emission_width_at_300_K_eV": 0.25}}}, "DD-RSH-CAM": {"method": {"name": "DD-RSH-CAM supercell at one k-point, with the atoms relaxed from where r²SCAN+rVV10 left them after a search in PBEsol, and corrected for its size, with r²SCAN+rVV10's changes of energy in a larger supercell of 128 atoms", "program": "Our DFT code, after the semilocal runs in VASP 6.6.1, with our own scripts for the search, the relaxations and the size correction", "known_error": "As it's run here, against 31 measured levels of 4d and 5d metals on a site (21 in Si or Ge), this method was 0.17 eV off on average, or 13% of the gap (32% at worst), and mostly too high, where guessing mid-gap is 25% off. Any that it didn't find in the gap (6) count as at its edge. That passed our mark. It gave no value for 2 more. The tests of the method as it's run here weren't blind: the calculation, and our rules for which values count, were refined after results on those cases had been seen, though nothing was fitted to them."}, "values": {"host_band_gap_eV": 2.81, "stable_charges": [2, 1, 0, -1], "transition_levels": [{"charges": "+2/+1", "above_valence_band_eV": 0.04, "below_conduction_band_eV": 2.77}, {"charges": "+1/0", "above_valence_band_eV": 0.53, "below_conduction_band_eV": 2.28}, {"charges": "0/-1", "above_valence_band_eV": 1.05, "below_conduction_band_eV": 1.75}], "capture_of_a_carrier": {"charge_before": 0, "captures": "electron", "zero_phonon_line_eV": 1.75, "relaxation_energy_eV": 0.21, "mean_phonon_energy_meV": 21, "huang_rhys_factor": 9.7, "classical_barrier_to_nonradiative_capture_eV": 2.86, "emission_peak_if_radiative_eV": 1.54, "emission_width_at_300_K_eV": 0.25}}}}, "agreement": "The functionals r²SCAN+rVV10, HSE06 and DD-RSH-CAM agree that this defect can turn positive (a donor level) or negative (an acceptor level), but not on its charges: in r²SCAN+rVV10 and DD-RSH-CAM it is stable at a charge of +2, +1, 0 and −1; in HSE06 at +1, 0 and −1. A level counts here however deep it is, and needn't dope the crystal. Of the levels that can be compared, (0/−1) differs most: r²SCAN+rVV10, HSE06 and DD-RSH-CAM put it 50%, 44% and 37% of the way up their gaps, and differ by 13% of the gap. These results aren't independent: the hybrids start from r²SCAN+rVV10's structures and spins, or from each other's, and try no other charge, and r²SCAN+rVV10 takes HSE06's band edges.", "formation_energy_from_the_elements_in_mid_gap": {"about": "The guest comes from its element at 0 K, and any atom that it replaces returns to its own, so no compound limits their chemical potentials. The Fermi level is in the middle of HSE06's gap, and each method has its own lowest charge there. The elements have r²SCAN's structures and magnetic orders in each method, but for weak moments and moves worth under 0.05 eV, and any change that r²SCAN found in a larger supercell is added in each. Unless it's noted otherwise, the r²SCAN and rev-vdW-DF2 values are VASP's, shifted by our DFT code's difference from it on single points in r²SCAN. The HSE06 value comes from the same code and supercells as its levels, with no dispersion forces. The rev-vdW-DF2 value comes from single points in VASP on r²SCAN's structures and spins, at each charge within 0.5 eV of the lowest in r²SCAN. HSE06's and rev-vdW-DF2's formation energies haven't been checked against measurements. The charge in mid-gap is −1 in r²SCAN+rVV10, −1 in HSE06, 0 in rev-vdW-DF2. HSE06's value rests on elemental Ru, and a hybrid is poorly suited to a metal with partly filled d bands.", "r²SCAN+rVV10": {"program": "VASP, shifted towards our DFT code", "charge": -1, "energy_eV": 2.91}, "HSE06": {"program": "our DFT code", "charge": -1, "energy_eV": 2.42, "by_charge_with_fermi_level_at_valence_band_top_eV": {"+1": 2.06, "0": 2.56, "−1": 3.58}}, "rev-vdW-DF2": {"program": "VASP, shifted towards our DFT code", "charge": 0, "energy_eV": 3.09}, "agreement": {"on_the_sign": "they agree", "spread_eV": 0.67, "spread_as_percent_of_the_mean_size": 24}}, "explaining_quantities": {"about": "These are for the first supercell, and the charges that came out stable, except those whose energy is only an estimate. Each functional relaxes from the last one's structure, and stops once it's predicted to gain under 8 meV more (16 in r²SCAN, after its first step), so distances may be a few hundredths of an Å off its own minimum, or still the last one's. One k-point can split bonds that should be equal, by as much as 6% for a soft centre in a narrow gap, and so a splitting of that size doesn't show a real distortion. A guest's move off its site may be false too. Orbitals are Kohn–Sham ones at the supercell's one k-point, which misses the band edges, and count from that functional's own valence-band top with no correction for the cell's charge, so they aren't transition levels. The nearest atoms needn't all be bonded.", "host_band_edges_on_r²SCAN+rVV10's_structure_with_the_mean_potentials_aligned": {"r²SCAN+rVV10": {"valence_band_top_eV": 0.0, "conduction_band_bottom_eV": 1.84}, "HSE06": {"valence_band_top_eV": -0.28, "conduction_band_bottom_eV": 2.05}}, "host_static_permittivity_in_r²SCAN_principal_values": [10.3, 10.3, 10.3], "r²SCAN+rVV10": {"moments_and_shares": "within VASP's atomic spheres", "nearest_atoms_of_the_replaced_atom_Å": {"Te": [2.63, 2.63, 2.64, 2.64]}, "by_charge": {"+2": {"nearest_atoms_Å": {"Te": [2.56, 2.56, 2.57, 2.57]}, "guest_off_its_site_Å": 0.1, "largest_move_of_a_host_atom_Å": 0.14, "the_cell's_moment_μB": 0, "highest_filled_orbital": {"eV": -0.25, "percent_on_the_guest": 9}, "lowest_empty_orbital": {"eV": 0.39, "percent_on_the_guest": 60}}, "+1": {"nearest_atoms_Å": {"Te": [2.59, 2.59, 2.59, 2.61]}, "guest_off_its_site_Å": 0.04, "largest_move_of_a_host_atom_Å": 0.11, "the_cell's_moment_μB": 1, "moment_on_the_guest_μB": 0.73, "highest_filled_orbital": {"eV": -0.01, "percent_on_the_guest": 50}, "lowest_empty_orbital": {"eV": 0.64, "percent_on_the_guest": 57}}, "0": {"nearest_atoms_Å": {"Te": [2.61, 2.61, 2.65, 2.65]}, "guest_off_its_site_Å": 0.01, "largest_move_of_a_host_atom_Å": 0.09, "the_cell's_moment_μB": 2, "moment_on_the_guest_μB": 1.48, "highest_filled_orbital": {"eV": 0.42, "percent_on_the_guest": 52}, "lowest_empty_orbital": {"eV": 0.88, "percent_on_the_guest": 53}}, "-1": {"nearest_atoms_Å": {"Te": [2.63, 2.63, 2.63, 2.63]}, "guest_off_its_site_Å": 0.03, "largest_move_of_a_host_atom_Å": 0.04, "the_cell's_moment_μB": 3, "moment_on_the_guest_μB": 2.09, "highest_filled_orbital": {"eV": 0.83, "percent_on_the_guest": 51}, "lowest_empty_orbital": {"eV": 1.98, "percent_on_the_guest": 68}}}}, "HSE06": {"moments_and_shares": "Hirshfeld's and Voronoi's, in our DFT code", "nearest_atoms_of_the_replaced_atom_Å": {"Te": [2.63, 2.63, 2.64, 2.64]}, "by_charge": {"+1": {"nearest_atoms_Å": {"Te": [2.56, 2.56, 2.57, 2.59]}, "guest_off_its_site_Å": 0.07, "largest_move_of_a_host_atom_Å": 0.12, "the_cell's_moment_μB": 1, "moment_on_the_guest_μB": 0.77, "highest_filled_orbital": {"eV": -0.2, "percent_on_the_guest": 27}, "lowest_empty_orbital": {"eV": 1.1, "percent_on_the_guest": 43}}, "0": {"nearest_atoms_Å": {"Te": [2.57, 2.57, 2.63, 2.63]}, "guest_off_its_site_Å": 0.01, "largest_move_of_a_host_atom_Å": 0.12, "the_cell's_moment_μB": 2, "moment_on_the_guest_μB": 1.51, "highest_filled_orbital": {"eV": 0.23, "percent_on_the_guest": 31}, "lowest_empty_orbital": {"eV": 1.38, "percent_on_the_guest": 44}}, "-1": {"nearest_atoms_Å": {"Te": [2.65, 2.65, 2.65, 2.65]}, "guest_off_its_site_Å": 0.03, "largest_move_of_a_host_atom_Å": 0.04, "the_cell's_moment_μB": 3, "moment_on_the_guest_μB": 2.25, "highest_filled_orbital": {"eV": 0.69, "percent_on_the_guest": 33}, "lowest_empty_orbital": {"eV": 2.79, "percent_on_the_guest": 43}}}}, "DD-RSH-CAM": {"moments_and_shares": "Hirshfeld's and Voronoi's, in our DFT code", "nearest_atoms_of_the_replaced_atom_Å": {"Te": [2.63, 2.63, 2.64, 2.64]}, "by_charge": {"+2": {"nearest_atoms_Å": {"Te": [2.52, 2.53, 2.53, 2.53]}, "guest_off_its_site_Å": 0.11, "largest_move_of_a_host_atom_Å": 0.18, "the_cell's_moment_μB": 0, "highest_filled_orbital": {"eV": -0.28, "percent_on_the_guest": 3}, "lowest_empty_orbital": {"eV": 1.23, "percent_on_the_guest": 43}}, "+1": {"nearest_atoms_Å": {"Te": [2.56, 2.56, 2.57, 2.59]}, "guest_off_its_site_Å": 0.08, "largest_move_of_a_host_atom_Å": 0.14, "the_cell's_moment_μB": 1, "moment_on_the_guest_μB": 0.95, "highest_filled_orbital": {"eV": -0.23, "percent_on_the_guest": 3}, "lowest_empty_orbital": {"eV": 1.34, "percent_on_the_guest": 41}}, "0": {"nearest_atoms_Å": {"Te": [2.58, 2.57, 2.64, 2.64]}, "guest_off_its_site_Å": 0.01, "largest_move_of_a_host_atom_Å": 0.12, "the_cell's_moment_μB": 2, "moment_on_the_guest_μB": 1.71, "highest_filled_orbital": {"eV": 0.13, "percent_on_the_guest": 24}, "lowest_empty_orbital": {"eV": 1.57, "percent_on_the_guest": 41}}, "-1": {"nearest_atoms_Å": {"Te": [2.66, 2.66, 2.67, 2.67]}, "guest_off_its_site_Å": 0.03, "largest_move_of_a_host_atom_Å": 0.04, "the_cell's_moment_μB": 3, "moment_on_the_guest_μB": 2.4, "highest_filled_orbital": {"eV": 0.59, "percent_on_the_guest": 27}, "lowest_empty_orbital": {"eV": 3.35, "percent_on_the_guest": 31}}}}}, "structure": {"host": {"relaxed_in": "r²SCAN+rVV10", "relaxed_by": "our DFT code", "cell": {"a": 6.081}, "sites": [["Zn", "4a", 0, 0, 0], ["Te", "4c", 0.25, 0.25, 0.25]], "starting_structure": "a measured one from the Crystallography Open Database"}, "defect_in_r²SCAN+rVV10": {"supercell_vectors_Å": [[9.122, 0.0, -9.122], [0.0, 9.122, -9.122], [9.122, 9.122, 0.0]], "the_16_nearest_atoms_from_the_guest_by_charge_Å": {"+2": [["Te", 1.44, 1.56, 1.44], ["Te", -1.44, 1.57, -1.43], ["Te", -1.51, -1.4, 1.53], ["Te", 1.53, -1.4, -1.51], ["Zn", -0.04, -2.97, -3.07], ["Zn", -3.07, -2.97, -0.04], ["Zn", 0.06, -2.96, 3.09], ["Zn", 3.09, -2.97, 0.06], ["Zn", -3.04, 0.08, -3.05], ["Zn", 3.06, 0.08, 3.06], ["Zn", 3.1, 0.17, -3.08], ["Zn", -3.08, 0.17, 3.1], ["Zn", 0.08, 3.17, -3.05], ["Zn", -3.05, 3.17, 0.09], ["Zn", -0.06, 3.17, 3.07], ["Zn", 3.07, 3.17, -0.07]], "+1": [["Te", -1.49, -1.52, 1.48], ["Te", 1.48, -1.52, -1.49], ["Te", -1.56, 1.37, -1.56], ["Te", 1.56, 1.39, 1.56], ["Zn", -3.05, 2.99, 0.02], ["Zn", 0.02, 2.99, -3.05], ["Zn", 3.06, 2.99, -0.01], ["Zn", -0.01, 3.0, 3.06], ["Zn", 3.06, 0.01, -3.05], ["Zn", -3.05, 0.01, 3.06], ["Zn", 3.05, -3.07, 0.04], ["Zn", 0.03, -3.07, 3.05], ["Zn", -3.05, -3.08, -0.03], ["Zn", -0.03, -3.08, -3.05], ["Zn", -3.1, -0.09, -3.1], ["Zn", 3.1, -0.09, 3.11]], "0": [["Te", 1.47, -1.57, -1.47], ["Te", -1.46, -1.57, 1.48], ["Te", -1.52, 1.54, -1.53], ["Te", 1.53, 1.53, 1.54], ["Zn", -2.99, 0.01, 3.01], ["Zn", 3.01, 0.01, -2.99], ["Zn", -3.03, 0.02, -3.04], ["Zn", -3.04, -3.05, -0.02], ["Zn", 3.05, 0.02, 3.05], ["Zn", -3.03, 3.07, 0.0], ["Zn", 3.05, -3.05, 0.03], ["Zn", -0.02, -3.06, -3.05], ["Zn", 3.04, 3.07, 0.02], ["Zn", 0.0, 3.08, -3.04], ["Zn", 0.04, -3.06, 3.06], ["Zn", 0.01, 3.07, 3.05]], "-1": [["Te", -1.52, -1.51, 1.52], ["Te", 1.52, -1.51, -1.52], ["Te", 1.52, 1.53, 1.52], ["Te", -1.52, 1.53, -1.52], ["Zn", -3.03, -3.0, 0.03], ["Zn", 0.03, -3.0, -3.03], ["Zn", -0.03, -3.0, 3.04], ["Zn", 3.03, -3.0, -0.03], ["Zn", -3.03, 0.06, -3.03], ["Zn", -3.02, 0.0, 3.03], ["Zn", 3.03, 0.0, -3.02], ["Zn", 3.03, 0.06, 3.03], ["Zn", -3.02, 3.05, -0.03], ["Zn", -0.03, 3.05, -3.02], ["Zn", 3.02, 3.05, 0.03], ["Zn", 0.04, 3.05, 3.02]]}}}, "notes": {"on all the methods": ["Charges from +2 to −4 were calculated, in a supercell of 54 atoms whose images lie 12.9 Å apart. There, at one mean-value k-point, away from Γ, VASP relaxed 48 defect structures with PBEsol, and then, with r²SCAN+rVV10, the best at each charge that the defect held. A relaxation stops, often at its first step in the second functional, once it is predicted to gain under 4 meV more in the first or 8 meV in the second (16 after its first step), and that gain is counted. One that runs out of steps may have up to 50 meV left. The size correction (after Kumagai and Oba) uses a static permittivity of 10.3. Of the structures in PBEsol, 20 began from random distortions, at charges of +2, +1, 0, −1 and −2. Where PBEsol left other forms near the best there, the lowest few were relaxed in r²SCAN+rVV10 too. That stage found no clearly lower state that is counted.", "An electron that might trap itself beside it wasn't sought.", "Only the nearest neighbours are listed, so longer bonds may be left out.", "Every value leaves out spin–orbit coupling, which in r²SCAN+rVV10 narrows the host's gap by 0.27 eV (15%).", "The host was relaxed with its symmetry kept. On a coarser k-mesh that both codes took, VASP's gap with the supercell's PAW files differs from our DFT code's in HSE06 by −0.140 eV (−6.0%), and in DD-RSH-CAM by −0.109 eV (−3.9%). The conduction-band bottom is set by our DFT code's gap, so depths below it from VASP's cells would change by as much against VASP's own.", "DD-RSH-CAM's share of exact exchange comes from the electronic permittivity in r²SCAN, and wasn't made self-consistent. Fitted to the screening in the random-phase approximation on r²SCAN's bands, its inverse range is 1.19 Å⁻¹.", "The search can still miss a lower structure. In 91 settled defects of a random sample, twelve further random starting structures at each charge that they held lowered the least energy at some Fermi level by over 0.1 eV in 11, in r²SCAN's first supercell. The median of those falls was 0.4 eV (17% of the gap), and the largest 1.9 eV. Counting unstable charges too, 27 of 424 states fell by over 0.1 eV. This record's values include no such further random structures.", "To scale any error here, 0.1 eV is 4.3% of this crystal's gap in HSE06. The tests and other runs of ours that the methods' notes cite mostly used earlier builds of the programs."], "on r²SCAN+rVV10": ["Aligned by the mean electrostatic potential, HSE06's valence-band top lies 0.28 eV below r²SCAN+rVV10's, and its conduction-band bottom 0.21 eV above r²SCAN+rVV10's, whose gap is 1.84 eV with the supercell's settings. Unless it is said below, a deep level stays put while those edges move, so its depth changes by that edge's shift.", "With r²SCAN+rVV10, VASP also relaxed the states that are stable or nearly so in a larger supercell, of 128 atoms whose images lie 17.2 Å apart, and corrected them likewise. That changed their energies by −0.04 eV at +2, +0.07 eV at +1, +0.10 eV at 0, −0.01 eV at −1 and +0.05 eV at −2. The results include those changes, while the structures and the relaxation that follows a capture are the first cell's. Any other charge takes the change of the nearest one that was repeated. Counting from the valence-band top, the first cell alone gave (+2/+1) at 0.08 eV; (+1/0) at 0.66 eV; (0/−1) at 1.25 eV. A still larger cell might move (+2/+1) and (0/−1) by up to as much again, either way.", "At a charge of 0, with two unpaired electrons and 85% of the atoms' spin on one Ru, it has 4 Te at 2.61 to 2.65 Å, where Zn had 4 Te at 2.63 Å. At a charge of −1, with three unpaired electrons and 86% of the atoms' spin on one Ru, it has 4 Te at 2.63 Å, where Zn had 4 Te at 2.63 Å. At a charge of +1, with one unpaired electron and 82% of the atoms' spin on one Ru, it has 4 Te at 2.59 Å, where Zn had 4 Te at 2.63 Å. At a charge of +2, it has 4 Te at 2.57 Å, where Zn had 4 Te at 2.63 Å.", "At a charge of 0 the defect can capture an electron from the conduction-band bottom, which frees 1.18 eV. The atoms then move, by 2.5 amu^½ Å in mass-weighted distance, and give 0.17 eV to phonons, so the emission peaks at 1.01 eV. Of that relaxation, 0.06 eV is the correction for the cell's size, mostly for the ions' polarisation beyond it. The motion and its forces are only those within the cell. By the forces that set off that motion, the phonons' mean energy is 19 meV, and so the Huang–Rhys factor is 8.9. That makes the band 0.13 eV wide at half its height in the cold, and 0.23 eV at 300 K. The two states' parabolas cross 1.5 eV up, which is the classical barrier to capture without light. Any error in HSE06's gap passes into these energies. Stiff modes rule the phonons' mean energy, so the Huang–Rhys factor is a lower bound. This isn't the light of a transition within Ru's own d or f shells, which wasn't calculated. In our tests of an earlier version of this method in GaN, emission peaks were 0.15 to 0.9 eV too low, or 4 to 26% of its gap.", "Where Ru has a partly filled d or f shell, its levels are less sure, since r²SCAN misplaces such a shell. That near the valence-band top, and at so high a charge, (+2/+1) may not lie in the gap at all, given the error of the correction for the cell's size.", "With the Fermi level at the valence-band top, the formation energy is 9.40 eV at a charge of −3 and 13.08 eV at −4. By these runs those charges are never stable, and in a larger cell the defect may not keep them.", "The level (+2/+1) lies inside r²SCAN's own valence band, and would leave the gap if it moved with that edge to HSE06's.", "The chemical potentials rest on energies at 0 K in r²SCAN+rVV10, by our DFT code, of the elements, the host and any competing phases, each relaxed within its symmetry and searched for lower magnetic states in small cells. Those phases were picked from lists of known and predicted crystals by earlier calculations and learned potentials' estimates, so one may have been missed. Unmeasured cells that seem to be only the host with a little of the guest weren't counted."], "on HSE06": ["Our DFT code then relaxed the perfect cell and eight of the defect's structures in HSE06, on the same lattice but without dispersion forces. The perfect cell's atoms hardly moved. The valence-band top is the perfect cell's highest level, moved by HSE06's step from its k-point to the true top, and the gap of 2.3 eV is HSE06's by our DFT code.", "At each structure's end our DFT code searched for a lower electronic state, with the net spin free. The atoms were held in that search, so it can miss a state that is lower only once they have moved. For the states that count it found none more than 0.03 eV lower.", "With r²SCAN+rVV10, VASP also relaxed the states that are stable or nearly so in a larger supercell, of 128 atoms whose images lie 17.2 Å apart, and corrected them likewise. That changed their energies by −0.04 eV at +2, +0.07 eV at +1, +0.10 eV at 0, −0.01 eV at −1 and +0.05 eV at −2. HSE06 wasn't run in that cell, and its energies at those charges are given the same changes. A still larger cell might move a level by up to as much again, either way. Any other charge takes the change of the nearest one that was repeated.", "As the Fermi level rises through the gap, the defect's charge goes from +1 to 0, then −1. (+1/0) lies 0.50 eV above the valence-band top and 1.82 eV below the conduction-band bottom. (0/−1) lies 1.02 eV above the valence-band top and 1.30 eV below the conduction-band bottom.", "Counting from the valence-band top, the study from r²SCAN+rVV10's energies, in the same gap, has (+2/+1) at 0.19 eV; (+1/0) at 0.68 eV; (0/−1) at 1.15 eV.", "At a charge of 0, with two unpaired electrons and 74% of the atoms' spin on one Ru, it has 4 Te at 2.57 to 2.63 Å, where Zn had 4 Te at 2.63 Å. At a charge of +1, with one unpaired electron and 74% of the atoms' spin on one Ru, it has 4 Te at 2.57 Å, where Zn had 4 Te at 2.63 Å. At a charge of −1, with three unpaired electrons and 75% of the atoms' spin on one Ru, it has 4 Te at 2.65 Å, where Zn had 4 Te at 2.63 Å.", "The defect's own relaxation in HSE06 gained 0.02 eV at +2, 0.02 eV at +1, 0.01 eV at 0, 0.00 eV at −1, 0.01 eV at −2, 0.01 eV at −3 and 0.03 eV at −4.", "At a charge of 0 the defect can capture an electron from the conduction-band bottom, which frees 1.30 eV. The atoms then move, by 2.8 amu^½ Å in mass-weighted distance, and give 0.20 eV to phonons, so the emission peaks at 1.10 eV. Of that relaxation, 0.05 eV is the correction for the cell's size, mostly for the ions' polarisation beyond it. The motion and its forces are only those within the cell. By the forces that set off that motion, the phonons' mean energy is 21 meV, and so the Huang–Rhys factor is 9.6. That makes the band 0.15 eV wide at half its height in the cold, and 0.25 eV at 300 K. The two states' parabolas cross 1.5 eV up, which is the classical barrier to capture without light. Any error in HSE06's gap passes into these energies. Stiff modes rule the phonons' mean energy, so the Huang–Rhys factor is a lower bound. This isn't the light of a transition within Ru's own d or f shells, which wasn't calculated. This hybrid's light, as it's calculated here, wasn't checked against measurement.", "Where Ru has a partly filled d or f shell, its levels are less sure, since its starting structures and spins come from semilocal functionals, and a hybrid too can misplace such a shell."], "on DD-RSH-CAM": ["Our DFT code then relaxed the perfect cell and eight of the defect's structures in DD-RSH-CAM, on the same lattice but without dispersion forces. The perfect cell's atoms hardly moved. The valence-band top is the perfect cell's highest level, moved by DD-RSH-CAM's step from its k-point to the true top, and the gap of 2.8 eV is DD-RSH-CAM's by our DFT code. DD-RSH-CAM's share of exact exchange falls from 100% at short range to 13% at long range, which is the inverse of the crystal's electronic permittivity, and is half way between at 0.4 Å.", "At each structure's end our DFT code searched for a lower electronic state, with the net spin free. The atoms were held in that search, so it can miss a state that is lower only once they have moved. For the states that count it found none more than 0.03 eV lower.", "With r²SCAN+rVV10, VASP also relaxed the states that are stable or nearly so in a larger supercell, of 128 atoms whose images lie 17.2 Å apart, and corrected them likewise. That changed their energies by −0.04 eV at +2, +0.07 eV at +1, +0.10 eV at 0, −0.01 eV at −1 and +0.05 eV at −2. DD-RSH-CAM wasn't run in that cell, and its energies at those charges are given the same changes. A still larger cell might move a level by up to as much again, either way. Any other charge takes the change of the nearest one that was repeated.", "As the Fermi level rises through the gap, the defect's charge goes from +2 to +1, then 0, then −1. (+2/+1) lies 0.04 eV above the valence-band top and 2.77 eV below the conduction-band bottom. (+1/0) lies 0.53 eV above the valence-band top and 2.28 eV below the conduction-band bottom. (0/−1) lies 1.05 eV above the valence-band top and 1.75 eV below the conduction-band bottom.", "Counting from the valence-band top, the study from r²SCAN+rVV10's energies, in HSE06's gap of 2.3 eV, has (+2/+1) at 0.19 eV; (+1/0) at 0.68 eV; (0/−1) at 1.15 eV. That puts (+2/+1) 2.14 eV, (+1/0) 1.64 eV and (0/−1) 1.18 eV below HSE06's conduction-band bottom.", "At a charge of 0, with two unpaired electrons and 82% of the atoms' spin on one Ru, it has 4 Te at 2.57 to 2.64 Å, where Zn had 4 Te at 2.63 Å. At a charge of +1, with one unpaired electron and 80% of the atoms' spin on one Ru, it has 4 Te at 2.56 to 2.59 Å, where Zn had 4 Te at 2.63 Å. At a charge of −1, with three unpaired electrons and 80% of the atoms' spin on one Ru, it has 4 Te at 2.67 Å, where Zn had 4 Te at 2.63 Å. At a charge of +2, it has 4 Te at 2.53 Å, where Zn had 4 Te at 2.63 Å.", "The defect's own relaxation in DD-RSH-CAM gained 0.04 eV at +2, 0.03 eV at +1, 0.01 eV at 0, 0.01 eV at −1, 0.01 eV at −2, 0.02 eV at −3 and 0.05 eV at −4.", "At a charge of 0 the defect can capture an electron from the conduction-band bottom, which frees 1.75 eV. The atoms then move, by 3.0 amu^½ Å in mass-weighted distance, and give 0.21 eV to phonons, so the emission peaks at 1.54 eV. Of that relaxation, 0.05 eV is the correction for the cell's size, mostly for the ions' polarisation beyond it. The motion and its forces are only those within the cell. By the forces that set off that motion, the phonons' mean energy is 21 meV, and so the Huang–Rhys factor is 9.7. That makes the band 0.16 eV wide at half its height in the cold, and 0.25 eV at 300 K. The two states' parabolas cross 2.9 eV up, which is the classical barrier to capture without light. Any error in DD-RSH-CAM's gap passes into these energies. Stiff modes rule the phonons' mean energy, so the Huang–Rhys factor is a lower bound. This isn't the light of a transition within Ru's own d or f shells, which wasn't calculated. This hybrid's light, as it's calculated here, wasn't checked against measurement.", "Where Ru has a partly filled d or f shell, its levels are less sure, since its starting structures and spins come from semilocal functionals, and a hybrid too can misplace such a shell. That near the valence-band top, and at so high a charge, (+2/+1) may not lie in the gap at all, given the error of the correction for the cell's size."]}, "run_times": ["HSE06 single point, with a search for lower states, in our DFT code, 2 runs (54 atoms): 336 to 549 s each on 8 vCPUs (AMD EPYC, Intel Xeon).", "HSE06 relaxation, with a search for lower states, in our DFT code, 9 runs (54 atoms): 258 to 2,155 s each on 8 vCPUs (AMD EPYC, Intel Xeon).", "HSE06 band edges of the host in our DFT code (2 atoms): 20 s on 16 vCPUs (AMD EPYC).", "DD-RSH-CAM single point, with a search for lower states, in our DFT code, 2 runs (54 atoms): 446 to 678 s each on 8 vCPUs (AMD EPYC, Intel Xeon).", "DD-RSH-CAM relaxation, with a search for lower states, in our DFT code, 9 runs (54 atoms): 323 to 6,975 s each on 8 vCPUs (AMD EPYC, Intel Xeon).", "DD-RSH-CAM band edges of the host in our DFT code (2 atoms): 23 s on 16 vCPUs (AMD EPYC).", "HSE06 single point of a reference in our DFT code, 2 runs (2 atoms): 20 to 35 s each on 8 vCPUs (AMD EPYC).", "r²SCAN+rVV10 single point, with a search for lower states, in our DFT code, 5 runs (54 atoms): 80 to 107 s each on 8 vCPUs (AMD EPYC, Intel Xeon).", "r²SCAN+rVV10 single point of a reference in our DFT code, 2 runs (2 atoms): 4 s each on 8 vCPUs (AMD EPYC).", "G₀W₀ of the host in our DFT code (2 atoms): 16 s on 16 vCPUs (Intel Xeon).", "G₀W₀ of a doped supercell in our DFT code (54 atoms): 121 s on 16 vCPUs (AMD EPYC)."]}